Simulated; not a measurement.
{"formula": "BaNiSn3", "space_group": "Pmn2_1", "property": "electric field gradients and quadrupole couplings", "method": {"name": "r²SCAN", "program": "our DFT code", "known_error": "In our tests on 74 crystals, 83 quadrupole couplings of various elements lay typically 10% from the measured ones, and within 25% four times in five, though small ones can be far off."}, "notes": ["The gradients are for atoms at rest. Vzz is the tensor's principal value of largest size. A coupling is the size of eQVzz/h, for the isotope's tabulated quadrupole moment Q (Stone, IAEA, INDC(NDS)-0833, 2021). A site's number counts its element's sites in the structure's order.", "Spin–orbit coupling is left out, which can move the gradients at and beside Sn. In our tests it moved some heavy elements' by next to nothing, and Bi's in Bi₂Se₃ by over half.", "The gradient at Ni is less sure than the known error says. In our repeats of gradients over 0.3 × 10²¹ V/m² that passed our other checks, our DFT code's and VASP's sizes differed by over a quarter at 17 of 48 sites of Ni and 12 of 44 of Ir, against 4% of all others.", "The remaining notes are on the crystal's structure and ground state.", "Another structure of this formula, one from the Materials Project in space group I4mm, lies 86 meV per atom below the crystal."], "caution": "Some of these results are doubtful; see the notes after them.", "structure": {"cell": {"a": 6.726, "b": 6.599, "c": 6.138}, "sites": [["Ba", "2a", 0, 0.1262, 0], ["Ni", "2a", 0, 0.5902, 0.2501], ["Sn", "2a", 0, 0.8145, 0.5686], ["Sn", "4b", 0.2441, 0.3592, 0.4538]], "relaxed_in": "r²SCAN", "starting_structure": "a calculated one from the Alexandria database"}, "values": {"sites": {"Ba": {"Vzz_1e21_V_per_m2": -6.05, "asymmetry": 0.71, "Vzz_axis": "towards a neighbouring Ni", "isotope": "137Ba", "quadrupole_coupling_size_MHz": 34.5, "highest_NQR_line_MHz": 18.7}, "Ni": {"Vzz_1e21_V_per_m2": -2.88, "asymmetry": 0.45, "isotope": "61Ni", "quadrupole_coupling_size_MHz": 11.3, "highest_NQR_line_MHz": 5.82}, "Sn1": {"Vzz_1e21_V_per_m2": -21.2, "asymmetry": 0.4}, "Sn2": {"Vzz_1e21_V_per_m2": -20.6, "asymmetry": 0.83}}}, "ground_state": {"method": "r²SCAN", "program": "our DFT code", "energy_above_hull_meV_per_atom": 96, "magnetic_order": "none"}, "notes_on_the_results": {"notes": ["At Ni, Sn1 and Sn2, a coarser mesh of k-points may change the gradient by up to a quarter, or by 0.04 × 10²¹ V/m² where it is small.", "Where the asymmetry is near 1, Vzz's sign and axis say little."]}, "run_times": {"this_property": ["Our DFT code, r²SCAN single point with electric field gradients, 2 runs (10 atoms): 36 s (686 k-points) and 1.9 min (1,440 k-points) on 16 vCPUs (Intel Xeon)."]}}